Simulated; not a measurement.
{"formula": "WS2", "space_group": "P6_3/mmc", "property": "electric field gradients and quadrupole couplings", "method": {"name": "r²SCAN+rVV10", "program": "dft", "known_error": "In our tests on 74 crystals, 83 quadrupole couplings of various elements lay typically 10% from the measured ones, and within 25% four times in five, though small ones can be far off."}, "notes": ["The gradients are for atoms at rest. Vzz is the tensor's principal value of largest size. A coupling is the size of eQVzz/h, for the isotope's tabulated quadrupole moment Q (Stone, IAEA, INDC(NDS)-0833, 2021).", "Spin–orbit coupling is left out, which can move the gradients at and beside W. In our tests it moved some heavy elements' by next to nothing, and Bi's in Bi₂Se₃ by over half.", "We haven't compared a gradient at W with measurement, so the known error doesn't cover it.", "The remaining notes are on the crystal's structure and ground state.", "The gap in r²SCAN+rVV10 is typically 20 to 30% too narrow, by our tests."], "values": {"sites": {"W": {"Vzz_1e21_V_per_m2": -17.6, "asymmetry": 0.0}, "S": {"Vzz_1e21_V_per_m2": -4.7, "asymmetry": 0.0, "Vzz_axis": "along c", "isotope": "33S", "quadrupole_coupling_size_MHz": 7.88, "highest_NQR_line_MHz": 3.94}}}, "structure": {"cell": {"a": 3.17, "c": 12.492}, "sites": [["W", "2c", "1/3", "2/3", 0.25], ["S", "4f", "1/3", "2/3", 0.6249]], "relaxed_in": "r²SCAN+rVV10", "starting_structure": "a measured one from the Crystallography Open Database"}, "ground_state": {"method": "r²SCAN+rVV10", "program": "dft", "energy_above_hull_meV_per_atom": 0, "magnetic_order": "none"}, "notes_on_the_results": {"notes": ["By Löwdin's projections, S's p orbital along the axis of Vzz holds 1.55 electrons, and the two across it 1.40 each on average. These counts move charge from anions to cations, so they compare only between sites with like neighbours, and to about 0.03 electron. So small an imbalance says little about the gradient."]}, "run_times": {"this_property": ["r²SCAN+rVV10 single point with electric field gradients (6 atoms, 432 k-points): 4 s on 4 vCPUs (AMD EPYC).", "r²SCAN+rVV10 single point (6 atoms, 432 k-points): 4 s on 4 vCPUs (AMD EPYC).", "Together these used 32 vCPU-seconds."]}}